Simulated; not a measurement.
{"formula": "BaSn(AsO4)2", "space_group": "C2/m", "property": "band gap under pressure", "method": {"name": "r²SCAN, from cells of slightly less and more volume with the shape and atoms relaxed, at 0 K", "program": "dft", "known_error": "In our tests of r²SCAN on nine mostly stiff crystals without moments, the gap's dE/d ln V was on average 1.0 eV from the measured one and its dE/dP 7 meV per GPa, though a soft crystal's error per GPa can be many times that."}, "notes": ["The slopes leave out spin–orbit coupling, which can change them.", "The remaining notes are on the crystal's structure and ground state.", "The gap in r²SCAN is typically 20 to 30% too narrow, by our tests."], "values": {"gap_slope_with_pressure_meV_per_GPa": 58.8, "gap_slope_with_log_volume_eV": -2.89, "least_direct_gap_slope_with_log_volume_eV": -2.17, "hydrostatic_bulk_modulus_GPa": 49.1}, "structure": {"cell": {"a": 8.316, "b": 5.51, "c": 7.994, "beta": 94.67}, "sites": [["Ba", "2a", 0, 0, 0], ["Sn", "2c", 0, 0, 0.5], ["As", "4i", 0.3735, 0, 0.7067], ["O", "4i", 0.2425, 0, 0.5352], ["O", "4i", 0.3092, 0, 0.8977], ["O", "8j", 0.0078, 0.249, 0.3077]], "relaxed_in": "r²SCAN", "starting_structure": "a calculated one, made by putting other elements into a structure from the Materials Project or the Crystallography Open Database and relaxing it with the learned potential PET-OMat"}, "ground_state": {"method": "r²SCAN", "program": "dft", "energy_above_hull_meV_per_atom": 0, "band_gap_eV": 3.67, "band_gap_with_spin_orbit_eV": 3.67, "magnetic_order": "none"}, "notes_on_the_results": {"notes": ["With 2% less and more volume (steps of 0.02 in ln V), and the shape and atoms relaxed, the pressure changes by +1.01 and −0.96 GPa, which is a bulk modulus of 49.1 GPa. Each 1% of volume changes a by 0.56%, b by 0.07% and c by 0.33%, and the angles too.", "The r²SCAN gap changes by +56 meV when squeezed and by −59 meV when stretched, so dE/d ln V is −2.89 eV and dE/dP is 58.8 meV per GPa.", "The least direct gap changes by +42 meV when squeezed and by −44 meV when stretched, so its dE/d ln V is −2.17 eV and its dE/dP is 44.1 meV per GPa."]}, "run_times": {"this_property": ["r²SCAN relaxation in a fixed cell, 7 runs (12 atoms, 240 k-points): from 9 s (1 step) to 19 s (6 steps) on 16 vCPUs (AMD EPYC), summing to 1.9 min.", "r²SCAN single point with band energies, 3 runs (12 atoms, bands at 54 k-points): from 22 s (63 k-points) to 23 s (48 k-points) on 4 vCPUs (Intel Xeon), summing to 68 s.", "Together these used 34 vCPU-minutes."]}}